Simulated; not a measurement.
{"formula": "MgMo2O4", "space_group": "Cm", "property": "band gap and magnetic moments under pressure", "method": {"name": "r²SCAN+U (U = 2.7 eV on Mo), from cells of slightly less and more volume with the shape and atoms relaxed, at 0 K", "program": "dft", "known_error": "In our tests of r²SCAN on nine mostly stiff crystals without moments, the gap's dE/d ln V was on average 1.0 eV from the measured one and its dE/dP 7 meV per GPa, though a soft crystal's error per GPa can be many times that, and those tests say nothing of a magnet's slopes."}, "notes": ["The remaining notes are on the crystal's structure and ground state.", "The gap in r²SCAN+U may be too narrow, but a U on Mo or W can also open a gap in a crystal that is really a metal.", "r²SCAN+U can choose the wrong magnetic order, or give one to a crystal that really has none."], "caution": "Some of these results are doubtful; see the notes after them.", "values": {"gap_slope_with_pressure_meV_per_GPa": null, "gap_slope_with_log_volume_eV": null, "least_direct_gap_slope_with_log_volume_eV": null, "log_moment_slope_with_log_volume": 0.55, "hydrostatic_bulk_modulus_GPa": 118}, "structure": {"cell": {"a": 10.018, "b": 6.507, "c": 15.151, "beta": 97.69}, "sites": [["Mg", "2a", 0, 0, 0], ["Mg", "2a", 0.0149, 0, 0.2384], ["Mg", "2a", 0.0306, 0, 0.6177], ["Mg", "2a", 0.325, 0, 0.6473], ["Mg", "2a", 0.6539, 0, 0.9528], ["Mg", "2a", 0.7031, 0, 0.3264], ["Mo", "2a", 0.1957, 0, 0.4528], ["Mo", "2a", 0.2794, 0, 0.8861], ["Mo", "2a", 0.3583, 0, 0.2835], ["Mo", "2a", 0.5084, 0, 0.1117], ["Mo", "2a", 0.7361, 0, 0.5992], ["Mo", "2a", 0.8284, 0, 0.7847], ["Mo", "4b", 0.0609, 0.2517, 0.7842], ["Mo", "4b", 0.2594, 0.25, 0.114], ["Mo", "4b", 0.4594, 0.248, 0.4509], ["O", "2a", 0.0075, 0, 0.3689], ["O", "2a", 0.0226, 0, 0.8692], ["O", "2a", 0.1683, 0, 0.7302], ["O", "2a", 0.1839, 0, 0.1856], ["O", "2a", 0.3134, 0, 0.0275], ["O", "2a", 0.3901, 0, 0.5267], ["O", "2a", 0.4743, 0, 0.8487], ["O", "2a", 0.5349, 0, 0.3809], ["O", "2a", 0.6282, 0, 0.7121], ["O", "2a", 0.7017, 0, 0.1943], ["O", "2a", 0.8264, 0, 0.0435], ["O", "2a", 0.8817, 0, 0.5158], ["O", "4b", 0.0782, 0.2774, 0.0267], ["O", "4b", 0.1367, 0.2182, 0.5509], ["O", "4b", 0.2408, 0.3078, 0.8695], ["O", "4b", 0.2728, 0.2185, 0.3666], ["O", "4b", 0.3881, 0.292, 0.683], ["O", "4b", 0.4435, 0.2211, 0.2031]], "relaxed_in": "r²SCAN+U (U = 2.7 eV on Mo)", "starting_structure": "a calculated one from the Materials Project"}, "ground_state": {"method": "r²SCAN+U", "program": "dft", "energy_above_hull_meV_per_atom": 68, "band_gap_eV": 1.84, "magnetic_order": "antiferromagnetic"}, "notes_on_the_results": {"notes": ["With 2% less and more volume (steps of 0.02 in ln V), and the shape and atoms relaxed, in the same magnetic order, the pressure changes by +2.43 and −2.30 GPa, which is a bulk modulus of 118 GPa. Each 1% of volume changes a by 0.65%, b by 0.00% and c by 0.27%, and the angles too.", "The r²SCAN+U gap changes by +49 meV when squeezed and by −59 meV when stretched. Those make no single slope. The squeezed side alone gives a dE/d ln V of −2.44 eV and the stretched side −2.93, and neither counts as a result.", "The least direct gap changes by +49 meV when squeezed and by −59 meV when stretched. Those make no single slope. The squeezed side alone gives a dE/d ln V of −2.44 eV and the stretched side −2.93, and neither counts as a result.", "The integral of the spin density's size, which is 0.79 μB per atom, changes by −1.14% when squeezed and by +1.07% when stretched, so d ln m/d ln V is 0.55.", "The remaining notes are on the crystal's structure and ground state.", "The crystal's relaxation began in space group P1 with 42 atoms in the primitive cell, and ended within 0.03 Å of the higher symmetry of space group Cm.", "The crystal lies 68 meV per atom above another structure of this formula, one from the Materials Project in space group Fd-3m.", "A U works against bonds between atoms of Mo or W, and favours moments in their place. In this crystal, atoms of Mo or W have moments, and their polyhedra share edges or faces. Not all such neighbours really bond. But if these do, their moments, their couplings and the gap may be false, and a form with shorter bonds may be more stable. An oxide may also seem much more stable than it is: of 36 with such moments, the U lowered the energy above the hull in 28, and by over 100 meV per atom in 11."]}, "run_times": {"this_property": ["r²SCAN+U relaxation in a fixed cell, 9 runs (84 atoms, 48 k-points, spin-polarised): from 6.7 min (6 steps) to 9.7 min (5 steps) on 16 vCPUs (Intel Xeon), summing to 77 min.", "r²SCAN+U single point with band energies, 3 runs (84 atoms, 48 k-points, bands at 26 k-points, spin-polarised): 4.7 to 7.5 min each on 16 vCPUs (Intel Xeon), summing to 19 min.", "Together these used 26 vCPU-hours."]}}